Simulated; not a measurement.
{"material": "amorphous SiO₂/largely crystalline HfO₂ with an oxide layer of 75% Y and 25% Lu", "family": "dipole layers between amorphous silica and largely crystalline hafnia", "design": {"dopant": "Y", "codopant": "Lu", "share": 25}, "added_cations_1e14_per_cm2": {"Lu": 1.81, "Y": 5.44}, "method": "Learned potentials made this structure. NEP89 quenched the two films, and PET-MAD relaxed them, and then, with every mass set to 25 u, melted the middle of the stack at 5000 K, held it at 3200 K for 4.5 ps, cooled it to 1400 K in 9 ps and then to 100 K, and relaxed it. r²SCAN at 500 eV (PAW, Γ point, dipole correction) then relaxed it for up to 12 steps, towards 0.12 eV/Å. Atoms tagged 0 stayed where the potentials put them, and those tagged 2 moved as one body. The undoped stacks' and crystalline oxides' values were calculated beforehand in the DFT code, with the same PAW files. A threshold shift is the vacuum step of a blank, which is the same stack with a layer of HfO₂, less this stack's.", "check_against_measurements": "This method missed its check: for six elements, differences between mean shifts were 0.32 V off, where 0.25 was allowed and predicting no change gives 0.44. That supports a large change's direction, and not its size. The other quantities are unchecked. No measured shift was compared for Lu. Measured with Y alone, in other stacks: −0.14 V for 0.1 nm of its oxide, and −0.22 V for 0.7 nm (Zheng et al., IEEE Transactions on Electron Devices, 2022).", "limits": "There is no silicon channel, gate metal or fixed charge, and the layer was put at the interface by hand. The potentials have no explicit long-range electrostatics. PET-MAD's energies favour large dipoles more than r²SCAN's do, so it probably exaggerates differences between layers. The slab's free faces can set its gap. The melt's height is fixed by an assumed volume for each oxide, which the added thickness mostly repeats.", "note": "This is one small glass. Its step scatters from glass to glass by 0.6 to 1.2 V, depending on the layer, so only the mean of many is a prediction. A state's shares are as the DFT code divides it among the atoms, and another division would give other shares.", "zero_of_the_shifts": "The blank only adds HfO₂ to HfO₂, which should shift nothing, yet its vacuum step lies 0.26 ± 0.05 V from that of the stack with no layer, for an unknown cause. So the zero of these shifts is unsure by about that much, and those from the blank were mostly more negative than the measured ones.", "threshold_shift_of_all_cells_V": {"mean": -0.288, "standard_error": 0.077, "cells": 128, "mean_from_the_stack_with_no_layer": -0.024}, "r2SCAN": {"vacuum_step_hafnia_less_silica_eV": -2.124, "slab_gap_eV": 3.998, "highest_filled_state_shares": {"O": 0.94, "Si": 0.02, "Hf": 0.01, "Y": 0.02, "Lu": 0.01}, "lowest_empty_state_shares": {"O": 0.4, "Si": 0.0, "Hf": 0.6, "Y": 0.0, "Lu": 0.0}, "threshold_shift_V": 0.702, "largest_force_left_eV_per_angstrom": 0.086, "dopants": {"Lu": {"effective_coordination_number": 5.1, "oxygen_bond_angstrom": 2.228, "share_of_its_oxygens_on_Si": 0.42, "share_of_its_oxygens_on_Hf": 0.42}, "Y": {"effective_coordination_number": 4.86, "oxygen_bond_angstrom": 2.258, "share_of_its_oxygens_on_Si": 0.36, "share_of_its_oxygens_on_Hf": 0.64}}, "Si_O_Si_bridges": 43, "oxygens_on_one_Si": 10, "O_O_bonds": 0}, "structure_from_the_learned_potentials": {"cell_angstrom": [10.5, 10.5, 29.0], "elements": "O O Si O O O O O O Si Si O Si Si Si O O O Si O O O Si O O O Si Si O O Si O O O Si O Si O O Si O O O O O Si O Si O Si Si O O Si Si Si O O O O O Si O O O O Si Si O O O O Hf Hf O Hf O O Hf O Hf O O Hf Hf O Hf O Hf O O O O O O Hf O O O O O Hf O Hf O O Hf Hf O O Hf O O O O O O O O O Hf O O O O Hf O O Hf Hf Hf O O Hf O Hf Hf O O O O O Hf O O Y Y O O Y O Lu O Y O O O Y O O Y Lu O O", "tags": "10000100011111010100010000011110100100011101110110011100100100010010101011121212111122212122221111112211112121212221212212112212111122222222112211111111111111111111", "positions_angstrom": [[5.137, 4.472, 10.051], [2.27, 1.735, 8.312], [4.449, 5.534, 6.115], [8.019, 7.15, 5.122], [8.524, 3.012, 6.347], [0.841, 4.411, 10.298], [5.318, 6.712, 5.374], [0.569, 9.319, 8.562], [6.514, 10.289, 7.612], [2.764, 0.71, 9.554], [8.857, 6.175, 11.158], [5.914, 8.659, 9.707], [0.367, 1.076, 11.629], [9.039, 6.095, 14.318], [6.81, 8.898, 8.43], [5.467, 3.52, 14.559], [5.598, 1.404, 5.749], [8.34, 9.056, 9.045], [6.651, 0.181, 6.014], [6.735, 7.722, 7.32], [9.37, 0.597, 7.766], [3.522, 0.936, 13.446], [8.494, 4.187, 7.459], [1.124, 5.967, 8.238], [9.398, 8.479, 6.813], [2.342, 7.92, 7.091], [1.857, 1.486, 6.724], [9.919, 3.62, 10.096], [4.032, 0.905, 10.571], [9.376, 6.43, 12.707], [6.86, 3.963, 13.784], [7.057, 4.287, 8.16], [3.855, 5.475, 12.259], [2.818, 5.676, 6.021], [5.484, 4.293, 8.504], [0.921, 1.786, 12.948], [4.62, 2.615, 6.247], [8.17, 0.663, 5.578], [8.886, 5.684, 7.043], [6.284, 8.09, 11.196], [7.397, 6.845, 10.94], [4.755, 7.694, 11.64], [1.88, 10.378, 6.493], [6.326, 4.356, 12.308], [9.904, 2.149, 10.785], [1.067, 5.971, 9.847], [4.791, 5.529, 7.71], [3.309, 6.933, 11.774], [6.995, 9.1, 12.194], [1.972, 9.331, 7.726], [1.638, 6.504, 6.771], [7.902, 2.74, 13.967], [10.043, 10.217, 12.103], [4.839, 4.355, 11.64], [9.27, 1.555, 6.443], [6.573, 7.714, 5.7], [10.187, 6.769, 10.353], [0.367, 1.914, 6.166], [4.869, 4.063, 5.515], [5.805, 1.278, 12.707], [4.868, 2.918, 7.849], [9.285, 6.987, 6.161], [3.149, 9.836, 8.718], [3.995, 3.028, 11.931], [9.59, 3.572, 8.487], [6.321, 9.27, 5.228], [4.309, 1.458, 12.09], [9.541, 9.507, 8.069], [1.521, 0.604, 10.581], [3.066, 2.214, 5.927], [2.443, 6.626, 10.384], [0.346, 6.641, 5.769], [4.941, 4.642, 19.748], [8.339, 4.306, 19.736], [10.069, 3.27, 19.944], [3.123, 0.752, 22.341], [6.637, 8.574, 19.91], [8.373, 9.844, 21.862], [4.721, 9.455, 19.651], [6.622, 7.439, 23.875], [10.248, 1.838, 18.475], [8.382, 8.22, 17.997], [3.097, 5.407, 20.143], [6.331, 1.934, 18.639], [10.122, 6.0, 22.352], [3.119, 4.626, 23.826], [8.376, 3.335, 23.448], [2.926, 8.459, 19.332], [4.874, 8.587, 23.446], [8.874, 0.29, 17.866], [1.374, 7.116, 22.06], [4.871, 1.871, 22.055], [4.873, 7.118, 22.057], [3.121, 9.876, 23.809], [2.875, 2.849, 16.18], [8.418, 9.721, 19.64], [1.697, 2.878, 18.639], [10.194, 5.211, 14.977], [6.097, 2.228, 16.636], [9.206, 7.645, 14.829], [10.121, 7.438, 23.875], [3.123, 5.999, 22.352], [1.358, 0.384, 18.037], [1.271, 4.469, 19.772], [3.608, 0.444, 16.082], [10.106, 5.769, 20.277], [6.622, 6.002, 22.349], [3.13, 1.494, 17.812], [10.127, 2.186, 23.868], [2.997, 5.795, 16.293], [8.373, 8.59, 23.447], [4.438, 3.045, 18.561], [8.378, 4.594, 21.869], [1.377, 1.87, 22.05], [1.368, 9.842, 21.862], [3.045, 0.411, 20.188], [6.625, 9.882, 23.818], [5.472, 5.488, 17.984], [4.878, 9.843, 21.863], [10.128, 4.628, 23.826], [1.363, 9.68, 19.719], [3.123, 2.182, 23.875], [6.534, 3.362, 20.053], [8.253, 2.754, 18.259], [4.868, 4.592, 21.869], [4.872, 3.335, 23.45], [6.587, 5.899, 20.23], [6.623, 4.629, 23.82], [5.126, 1.305, 14.891], [6.683, 7.1, 18.511], [9.998, 6.973, 18.61], [0.836, 5.487, 18.093], [8.371, 7.119, 22.058], [10.125, 0.751, 22.342], [6.623, 2.188, 23.871], [1.373, 8.586, 23.446], [6.623, 0.753, 22.343], [3.125, 7.436, 23.878], [10.122, 9.88, 23.817], [8.374, 1.87, 22.055], [10.133, 0.532, 20.171], [0.774, 8.169, 17.573], [1.376, 3.334, 23.448], [1.373, 4.59, 21.867], [9.356, 0.386, 14.868], [4.568, 4.277, 16.392], [1.148, 4.35, 16.255], [7.568, 5.34, 14.418], [6.886, 0.606, 20.106], [1.64, 0.93, 14.74], [6.732, 0.269, 15.008], [8.313, 1.871, 15.908], [2.236, 7.654, 12.72], [7.842, 0.346, 13.075], [5.03, 8.158, 17.95], [8.355, 5.712, 18.287], [4.876, 0.46, 18.391], [9.733, 9.268, 16.214], [8.796, 4.588, 10.805], [1.088, 9.332, 14.89], [2.916, 7.756, 17.12], [0.349, 8.412, 13.146], [10.122, 8.492, 19.964], [10.417, 2.441, 16.525]]}, "structure_after_r2SCAN": {"cell_angstrom": [10.5, 10.5, 29.0], "elements": "O O Si O O O O O O Si Si O Si Si Si O O O Si O O O Si O O O Si Si O O Si O O O Si O Si O O Si O O O O O Si O Si O Si Si O O Si Si Si O O O O O Si O O O O Si Si O O O O Hf Hf O Hf O O Hf O Hf O O Hf Hf O Hf O Hf O O O O O O Hf O O O O O Hf O Hf O O Hf Hf O O Hf O O O O O O O O O Hf O O O O Hf O O Hf Hf Hf O O Hf O Hf Hf O O O O O Hf O O Y Y O O Y O Lu O Y O O O Y O O Y Lu O O", "tags": "10000100011111010100010000011110100100011101110110011100100100010010101011121212111122212122221111112211112121212221212212112212111122222222112211111111111111111111", "positions_angstrom": [[5.031, 4.49, 10.014], [2.27, 1.735, 8.312], [4.449, 5.534, 6.115], [8.019, 7.15, 5.122], [8.524, 3.012, 6.347], [0.832, 4.419, 10.31], [5.318, 6.712, 5.374], [0.569, 9.319, 8.562], [6.514, 10.289, 7.612], [2.764, 0.712, 9.529], [8.822, 6.202, 11.059], [5.879, 8.692, 9.689], [0.361, 1.091, 11.576], [8.941, 6.154, 14.186], [6.81, 8.898, 8.43], [5.407, 3.547, 14.382], [5.598, 1.404, 5.749], [8.338, 9.057, 9.049], [6.651, 0.181, 6.014], [6.735, 7.722, 7.32], [9.37, 0.597, 7.766], [3.484, 0.896, 13.36], [8.494, 4.187, 7.459], [1.124, 5.967, 8.238], [9.398, 8.479, 6.813], [2.342, 7.92, 7.091], [1.857, 1.486, 6.724], [9.91, 3.633, 10.09], [4.043, 0.92, 10.513], [9.302, 6.54, 12.602], [6.807, 3.999, 13.645], [7.057, 4.287, 8.16], [3.788, 5.465, 12.267], [2.818, 5.676, 6.021], [5.484, 4.293, 8.504], [0.914, 1.819, 12.88], [4.62, 2.615, 6.247], [8.17, 0.663, 5.578], [8.886, 5.684, 7.043], [6.259, 8.071, 11.149], [7.358, 6.842, 10.819], [4.746, 7.662, 11.619], [1.88, 10.378, 6.493], [6.282, 4.39, 12.173], [9.879, 2.152, 10.752], [1.056, 5.97, 9.834], [4.791, 5.529, 7.71], [3.292, 6.931, 11.754], [6.992, 9.055, 12.158], [1.972, 9.331, 7.726], [1.638, 6.504, 6.771], [7.86, 2.791, 13.813], [10.04, 10.226, 12.026], [4.761, 4.359, 11.597], [9.27, 1.555, 6.443], [6.573, 7.714, 5.7], [10.168, 6.777, 10.283], [0.367, 1.914, 6.166], [4.869, 4.063, 5.515], [5.776, 1.281, 12.628], [4.868, 2.918, 7.849], [9.285, 6.987, 6.161], [3.149, 9.836, 8.718], [3.937, 3.026, 11.904], [9.59, 3.572, 8.487], [6.321, 9.27, 5.228], [4.274, 1.459, 12.031], [9.541, 9.507, 8.069], [1.526, 0.603, 10.559], [3.066, 2.214, 5.927], [2.42, 6.639, 10.378], [0.346, 6.641, 5.769], [4.84, 4.731, 19.441], [8.238, 4.387, 19.431], [9.978, 3.369, 19.673], [3.009, 0.822, 22.026], [6.509, 8.646, 19.597], [8.258, 9.914, 21.547], [4.602, 9.486, 19.349], [6.507, 7.509, 23.56], [10.172, 1.927, 18.238], [8.278, 8.307, 17.728], [2.993, 5.486, 19.84], [6.249, 2.016, 18.404], [10.008, 6.07, 22.037], [3.004, 4.695, 23.511], [8.262, 3.405, 23.134], [2.833, 8.525, 19.024], [4.76, 8.656, 23.131], [8.762, 0.38, 17.608], [1.26, 7.186, 21.745], [4.757, 1.94, 21.74], [4.759, 7.188, 21.742], [3.006, 9.946, 23.494], [2.795, 2.836, 15.949], [8.298, 9.789, 19.362], [1.619, 2.952, 18.403], [10.105, 5.237, 14.76], [6.038, 2.266, 16.411], [9.12, 7.669, 14.769], [10.007, 7.508, 23.56], [3.009, 6.069, 22.037], [1.22, 0.463, 17.713], [1.172, 4.568, 19.463], [3.541, 0.403, 15.964], [9.988, 5.848, 19.975], [6.508, 6.072, 22.034], [3.046, 1.518, 17.659], [10.012, 2.255, 23.554], [2.877, 5.906, 16.034], [8.259, 8.659, 23.132], [4.343, 3.109, 18.306], [8.264, 4.664, 21.554], [1.263, 1.939, 21.735], [1.254, 9.911, 21.547], [2.898, 0.495, 19.821], [6.511, 9.951, 23.503], [5.391, 5.539, 17.672], [4.764, 9.912, 21.548], [10.013, 4.698, 23.511], [1.216, 9.681, 19.36], [3.009, 2.252, 23.56], [6.436, 3.465, 19.78], [8.17, 2.838, 17.998], [4.754, 4.662, 21.555], [4.758, 3.405, 23.135], [6.466, 6.0, 19.916], [6.509, 4.698, 23.505], [5.099, 1.268, 14.778], [6.56, 7.183, 18.186], [9.872, 7.039, 18.339], [0.686, 5.551, 17.783], [8.257, 7.188, 21.743], [10.01, 0.82, 22.027], [6.508, 2.258, 23.556], [1.259, 8.655, 23.132], [6.508, 0.823, 22.028], [3.011, 7.506, 23.563], [10.008, 9.949, 23.502], [8.26, 1.939, 21.74], [10.036, 0.593, 19.873], [0.704, 8.322, 17.479], [1.261, 3.404, 23.133], [1.259, 4.66, 21.552], [9.365, 0.434, 14.673], [4.425, 4.348, 16.128], [1.082, 4.397, 15.972], [7.476, 5.398, 14.28], [6.823, 0.7, 19.847], [1.568, 0.966, 14.681], [6.731, 0.262, 14.883], [8.262, 1.909, 15.733], [2.236, 7.675, 12.705], [7.821, 0.345, 12.928], [4.906, 8.22, 17.615], [8.24, 5.79, 17.98], [4.831, 0.53, 18.176], [9.648, 9.355, 16.052], [8.782, 4.6, 10.791], [1.109, 9.276, 14.851], [2.785, 7.974, 16.666], [0.33, 8.419, 13.055], [9.968, 8.543, 19.724], [10.348, 2.513, 16.288]]}, "run_times": ["melt and quench of 2 cells with the learned potential PET-MAD, 64 runs (164 atoms): 2,551 to 5,134 s each on 4 vCPUs (AMD EPYC, Intel Xeon).", "r²SCAN relaxation, 128 runs (164 atoms): 140 to 786 s each on 16 vCPUs (AMD EPYC, Intel Xeon).", "HSE06 single point, 4 runs (164 atoms): 558 to 772 s each on 16 vCPUs (AMD EPYC)."]}